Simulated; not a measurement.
{"formula": "NiAu2GaO6", "space_group": "C2/c", "property": "orbital make-up of the electronic states", "method": {"name": "r²SCAN+U (U = 2.4 eV on Ni), with Löwdin's projections of the states", "program": "our DFT code", "known_error": "In our tests on eleven compounds of Cr to Ni, VASP's U, which acts on other orbitals than our DFT code's, gave the d states 1 to 9 points more of the valence edge, in one made the lowest empty state another band's, and moved the d states' centre up by up to 0.4 eV and the anion's p down by up to 0.6 in the five where those were compared, while another choice of orbitals often changes a share by 10 to 60% of itself."}, "notes": ["Our DFT code projects the states on free atoms' orbitals, made orthogonal by Löwdin's method, and our own script averages over energy, so counts and shares are approximate.", "A shell's centre is the mean energy of the middle 80% of its filled states, over all its element's atoms, and its marks are the means around their 10% and 90% points. Its count includes its share of the bonds, so a formally empty shell has one too.", "What a shell has below the lowest energy that is counted, as in the 2s bands of N, O and F, is left out, so its count can be short.", "Energies are from the valence-band top, and states are counted down to −12 eV, or −17 for Ga 4s. A shell may have gaps between its marks, so its centre is a mean and needn't be a level. Weight in a distant band can pull a mark far out, and the centre too.", "The U lowers the filled states of the shell that it acts on and raises the empty ones, so these figures depend on its size.", "The shares of the highest filled and the lowest empty state are means over any states that are degenerate with them. Those within 0.3 eV can differ, since a flatter band nearby can outweigh that state.", "The rest of the states lies in shells that aren't named, such as most elements' outer s, or in no orbital, as between the atoms. Most metals' empty p shells aren't projected on, so their neighbours' counts and shares take in part of that weight.", "These states are calculated without spin–orbit coupling, which would split Au 5d.", "The remaining notes are on the crystal's structure and ground state.", "In our tests on oxides, the gap in r²SCAN with a U missed measured ones by 0.5 eV on average, and was about as often too wide as too narrow.", "r²SCAN+U can choose the wrong magnetic order, or give one to a crystal that really has none."], "caution": "The crystal's structure or ground state is in some doubt; see the notes after the results.", "structure": {"cell": {"a": 11.226, "b": 7.268, "c": 5.643, "beta": 102}, "sites": [["Ni", "4e", 0, 0.112, 0.25], ["Au", "8f", 0.2418, 0.3628, 0.2415], ["Ga", "4e", 0, 0.7031, 0.25], ["O", "8f", 0.0715, 0.2965, 0.0991], ["O", "8f", 0.0857, 0.0778, 0.6281], ["O", "8f", 0.169, 0.3843, 0.7152]], "relaxed_in": "r²SCAN+U (U = 2.4 eV on Ni)", "starting_structure": "a calculated one from the Alexandria database"}, "values": {"filled_shells": {"Ni 3d": {"electrons_per_atom": 8.1, "centre_eV": -3.47, "lower_mark_eV": -5.9, "upper_mark_eV": -1.5}, "Au 5d": {"electrons_per_atom": 8.8, "centre_eV": -3.89, "lower_mark_eV": -6.8, "upper_mark_eV": -1.2}, "Ga 4s": {"electrons_per_atom": 0.5, "centre_eV": -6.08, "lower_mark_eV": -7.8, "upper_mark_eV": -2.6}, "Ga 4p": {"electrons_per_atom": 0.7, "centre_eV": -4.25, "lower_mark_eV": -7.0, "upper_mark_eV": -1.3}, "O 2p": {"electrons_per_atom": 4.9, "centre_eV": -3.41, "lower_mark_eV": -6.9, "upper_mark_eV": -0.6}}, "shares_within_0.3_eV_of_the_valence_band_top_percent": {"O 2p": 72, "Au 5d": 22, "Ni 3d": 3, "the rest": 2}, "shares_within_0.3_eV_of_the_conduction_band_bottom_percent": {"O 2p": 48, "Ni 3d": 34, "Au 5d": 9, "Ga 4p": 1, "Ga 4s": 1, "the rest": 7}, "shares_of_the_highest_filled_state_percent": {"O 2p": 76, "Au 5d": 21, "Ni 3d": 1, "the rest": 1}, "shares_of_the_lowest_empty_state_percent": {"O 2p": 42, "Ni 3d": 30, "Au 5d": 15, "Ga 4s": 2, "Ga 4p": 2, "the rest": 10}}, "ground_state": {"method": "r²SCAN+U", "program": "our DFT code", "energy_above_hull_meV_per_atom": 113, "magnetic_order": "antiferromagnetic"}, "notes_on_the_results": {"notes": ["The remaining notes are on the crystal's structure and ground state.", "The electrons with a U may settle in several states, and this is the lowest that a search found in this cell."]}, "run_times": {"this_property": ["Our DFT code, r²SCAN+U single point with density of states (40 atoms, 72 k-points, 400-point k-mesh for the density of states, spin-polarised): 3.4 min on 16 vCPUs (AMD EPYC)."]}}